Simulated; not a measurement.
{"formula": "Rb3U2TiTe6", "space_group": "C2/m", "property": "band gap", "method": {"name": "HSE06, without phonons or spin–orbit coupling", "program": "dft", "known_error": "We have no test on such magnets, and in our tests on four magnetic dioxides of actinides HSE06 missed the measured gap by 0.3 eV on average."}, "notes": ["The least direct gap is taken within one spin.", "HSE06's band edges were sought on its k-mesh, at points where the ground state's bands lie at or near their edges, and where its own levels pointed to a narrower gap. So a place that symmetry doesn't fix is usually taken from those bands, and is only rough.", "HSE06 can hold up moments and open a false gap in a compound that is really a metal, as many with one d electron or a mixed valence are.", "HSE06 with spin–orbit coupling isn't set up here for magnets.", "Spin–orbit coupling, which is left out, splits a partly filled f shell, and may change this gap markedly.", "Coordinates of k are in the reciprocal axes of the conventional cell.", "The remaining notes are on the crystal's structure and ground state.", "A partly filled 5f shell has several states in r²SCAN, and a calculation can end in one that is up to 0.1 eV per atom above the lowest, with another gap and another ranking of the magnetic orders. In our tests, r²SCAN's volumes for metals with moments on uranium ran from 4% too small to 7% too large.", "DFT can miss strong correlation in the 5f bands of uranium, so the real states at the Fermi level may be quite different.", "r²SCAN+rVV10 can give a metal moments that are too large, or that the real one lacks, and can choose the wrong order."], "caution": "The crystal's structure or ground state is in some doubt; see the notes after the results.", "structure": {"cell": {"a": 7.796, "b": 13.305, "c": 8.804, "beta": 106.97}, "sites": [["Rb", "2a", 0, 0, 0], ["Rb", "4g", 0, 0.3285, 0], ["U", "4h", 0, 0.1673, 0.5], ["Ti", "2d", 0, 0.5, 0.5], ["Te", "4i", 0.2486, 0, 0.6989], ["Te", "8j", 0.2242, 0.3414, 0.6993]], "relaxed_in": "r²SCAN+rVV10", "starting_structure": "a calculated one from the Alexandria database"}, "values": {"band_gap_eV": 0.72, "gap_type": "indirect", "valence_top_at": "near k = (0.67, 0, −0.33)", "conduction_bottom_at": "zone-boundary point k = (0.5, 0.5, −0.5)", "least_direct_gap_eV": 0.77, "least_direct_gap_at": "zone-boundary point k = (0.5, 0.5, −0.5)", "band_gap_with_spin_orbit_eV": null}, "ground_state": {"method": "r²SCAN+rVV10", "program": "dft", "energy_above_hull_meV_per_atom": 23, "band_gap_eV": 0.0, "band_gap_with_spin_orbit_eV": 0.0, "magnetic_order": "ferromagnetic", "kind_of_order_is_decided_in_this_method": false}, "notes_on_the_results": {"notes": ["Both edges belong to the majority spin.", "HSE06 was started in more than one way, since it can stay in whichever state of an open shell it begins with.", "The run that is given began from a filling of the orbitals that a search in PBEsol+U had found, with a U on the d or f orbitals in its semilocal first stage alone.", "It ends 0.5 meV per atom below the state that HSE06 reaches from r²SCAN+rVV10's moments alone, on the same structure.", "Another state of the electrons lies only 0.5 meV per atom above this one in HSE06, and has a gap of about 0.2 eV, so the result hangs on a very small difference in energy.", "The structure was relaxed as a metal's, since r²SCAN+rVV10 leaves it no gap.", "The remaining notes are on the crystal's structure and ground state.", "The ground state's moments on uranium are the spins alone, without the orbital moments that spin–orbit coupling brings. The real moments on uranium, and their order, may be quite different, and in many such metals they vanish.", "The magnetic order is undecided, since the lowest states are too close to rank with confidence.", "The ground state's bands, in r²SCAN+rVV10, touch or overlap only slightly, and that functional can close a real gap.", "Spin–orbit coupling takes the ground state's density of states at the Fermi level from 0.11 to 0.30 per eV per atom."]}, "run_times": {"this_property": ["HSE06 single point with band energies, 3 runs (12 atoms, 36 k-points, spin-polarised): from 15 min (bands at 7 k-points) to 22 min (bands at 5 k-points) on 32 vCPUs (Intel Xeon), summing to 58 min.", "PBEsol+U single point, 2 runs (12 atoms, 8 k-points, spin-polarised): 47 s to 5.8 min each on 4 vCPUs (Intel Xeon).", "PBEsol+U search for the lowest filling of the orbitals (12 atoms, 8 k-points, spin-polarised, light settings): 9.7 min on 4 vCPUs (Intel Xeon).", "Together these used 32 vCPU-hours."]}}